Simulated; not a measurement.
{"formula": "Ti9Se2", "space_group": "Pbam", "property": "dilute substitutional solute", "of": {"solute": "Al"}, "method": {"name": "r²SCAN supercell, relaxed in a fixed cell and corrected for its strain", "program": "dft", "known_error": "In pure non-magnetic metals, plain r²SCAN missed 22 measured heats of solution by 0.13 eV on average and up to 0.5, 32 changes of volume by 0.6 Å³ and up to 3.8, with transition metals' the worst, and 18 bindings with a vacancy by 0.07 eV and up to 0.2, and all three heats at saturation were 0.3 to 0.7 eV too high; no compound was checked; no magnet was checked in this functional."}, "notes": ["An element's sites are numbered in the order in which the structure lists them.", "The remaining notes are on the crystal's structure and ground state.", "r²SCAN can give a metal moments that are too large, or that the real one lacks, and can choose the wrong order."], "values": {"replaces": "Ti", "site": ["Ti", "2a", 0, 0, 0], "heat_of_solution_from_its_element_eV": -0.71, "chemical_potential_of_the_replaced_atom_for_that_heat_from_its_element_eV": 0.0, "heat_of_solution_at_saturation_eV": 0.48, "change_of_volume_Å3_per_solute_atom": -3.3}, "structure": {"cell": {"a": 6.856, "b": 15.548, "c": 3.439}, "sites": [["Ti", "2a", 0, 0, 0], ["Ti", "4g", 0.1092, 0.4203, 0], ["Ti", "4g", 0.2195, 0.2095, 0], ["Ti", "4h", 0.0992, 0.8599, 0.5], ["Ti", "4h", 0.2165, 0.5555, 0.5], ["Se", "4h", 0.0159, 0.3019, 0.5]], "relaxed_in": "r²SCAN", "starting_structure": "a calculated one from the Materials Project"}, "ground_state": {"method": "r²SCAN", "program": "dft", "energy_above_hull_meV_per_atom": 8, "magnetic_order": "antiferromagnetic"}, "notes_on_the_results": {"notes": ["One atom of Al took the place of one of Ti or Se in an antiferromagnetic supercell of 132 atoms that repeats every 12.4 Å, and the atoms were relaxed in the fixed cell. Each of 11 unlike sites was calculated.", "Its heat of solution on Ti1 is −0.71 eV, counted from fcc Al (space group Fm-3m), so dissolving it gives off heat. That is for the growth of the host that favours the solute most, with a chemical potential, counted from the element at 0 K, of 0.00 eV for Ti, in equilibrium with elemental Ti. The heat would be −0.53 eV on Se, −0.52 eV on Se, −0.46 eV on Ti5, −0.45 eV on Ti5, −0.11 eV on Ti4, −0.09 eV on Ti4, 0.01 eV on Ti2, 0.02 eV on Ti2, 1.46 eV on Ti3 and 1.47 eV on Ti3, in the growth that favours each. At saturation the heat on Ti1 is 0.48 eV, with chemical potentials, counted from the elements at 0 K, of −1.18 eV for Al and 0.00 eV for Ti, in equilibrium with elemental Ti and solid Ti₃Al from the Materials Project. The higher the heat at saturation, the less dissolves.", "With the Al on Ti1, relaxing moves the nearest atoms: 10 Ti by under 0.01 Å on average. The Al ends 0.02 Å off the site, and as nearest neighbours has 10 Ti at 2.74 to 2.96 Å. By the cell's stress and the host's bulk modulus, each atom of Al would shrink the crystal by 3.3 Å³, or 20% of a mean atom's volume. The Al itself has next to no moment. The cell has a net moment of 2.50 μB.", "On Se the Al would change the volume by +3.1 Å³, and has 9 Ti at 2.66 to 2.76 Å. On Se it would change the volume by +3.0 Å³, and has 9 Ti at 2.66 to 2.77 Å. On Ti5 it would change the volume by −2.1 Å³, and has 10 Ti at 2.72 to 3.19 Å and 1 Se at 2.91 Å. On Ti5 it would change the volume by −2.2 Å³, and has 10 Ti at 2.72 to 3.19 Å and 1 Se at 2.91 Å.", "No site between the atoms was calculated. Each cell was relaxed again after the Al had been pushed 0.3 Å off its place, so that no symmetry could hold it. That gained no more than 0.02 eV. A lower form may still have been missed. Zero-point motion and the entropy of vibrations are left out."]}, "run_times": {"this_property": ["Choice of a supercell, 2 runs: 1 to 2 s each on 16 vCPUs (AMD EPYC).", "r²SCAN single point, 3 runs (44 atoms, 216 k-points, spin-polarised): 12 to 14 min each on 16 vCPUs (AMD EPYC), summing to 39 min.", "r²SCAN single point, 11 runs (132 atoms, 72 k-points, spin-polarised): 11 to 46 min each on 32 vCPUs, summing to 5.1 h.", "r²SCAN relaxation in a fixed cell, 33 runs (132 atoms, 8 k-points, spin-polarised): from 6.9 min (4 steps) to 17 min (5 steps) on 16 vCPUs, summing to 5.8 h.", "Together these used 265 vCPU-hours.", "Its runs, timed or not, include those on the perfect crystal, but not any shared ones behind its elements' energies and its competing phases."]}}